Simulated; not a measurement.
{"formula": "CuMn2O4", "space_group": "I4_1/amd", "property": "electric field gradients and quadrupole couplings", "method": {"name": "r²SCAN+U (U = 1.7 eV on Mn)", "program": "dft", "known_error": "In our tests on 74 crystals, none a known magnet or with a U, 83 quadrupole couplings lay typically 10% from the measured ones, but small ones can be far off, and in four salts with nearly degenerate d orbitals Fe's Mössbauer splittings were mostly 1.6 to 3 times too large."}, "notes": ["The gradients are for atoms at rest. Vzz is the tensor's principal value of largest size. A coupling is the size of eQVzz/h, for the isotope's tabulated quadrupole moment Q (Stone, IAEA, INDC(NDS)-0833, 2021).", "The gradients are those of the magnetic state, whose order, uneven filling of the orbitals or slight distortion can give a site a gradient or an asymmetry that the structure's symmetry forbids. Where it makes a site's atoms differ, the largest is given. An NQR line leaves out the hyperfine field of that order, which would split it.", "The remaining notes are on the crystal's structure and ground state.", "r²SCAN binds monovalent Cu in oxides too weakly against divalent Cu and the metal, by about 0.1 eV for each Cu atom in our test against measurement. So it makes Cu₂O unstable against CuO and Cu, though the real one is stable.", "r²SCAN+U can choose the wrong magnetic order, or give one to a crystal that really has none.", "With a U, an order of the d orbitals can distort a crystal far more than it really does."], "caution": "Some of these results are doubtful; see the notes after them.", "structure": {"origin_choice": 2, "cell": {"a": 5.797, "c": 8.796}, "sites": [["Cu", "4a", 0, 0.75, 0.125], ["Mn", "8d", 0, 0, 0.5], ["O", "16h", 0, 0.0261, 0.2574]], "relaxed_in": "r²SCAN+U (U = 1.7 eV on Mn)", "starting_structure": "a calculated one from the Materials Project"}, "values": {"sites": {"Cu": {"Vzz_1e21_V_per_m2": -7.32, "asymmetry": 0.0, "Vzz_axis": "along c", "isotope": "63Cu", "quadrupole_coupling_size_MHz": 39.0, "highest_NQR_line_MHz": 19.5}, "Mn": {"Vzz_1e21_V_per_m2": -1.56, "asymmetry": 0.96, "isotope": "55Mn", "quadrupole_coupling_size_MHz": 12.4, "highest_NQR_line_MHz": 3.31}, "O": {"Vzz_1e21_V_per_m2": 1.55, "asymmetry": 0.83, "isotope": "17O", "quadrupole_coupling_size_MHz": 0.962, "highest_NQR_line_MHz": 0.262}}}, "ground_state": {"method": "r²SCAN+U", "program": "dft", "energy_above_hull_meV_per_atom": 33, "magnetic_order": "ferrimagnetic", "kind_of_order_is_decided_in_this_method": false}, "notes_on_the_results": {"notes": ["By Löwdin's projections, Cu's d orbitals hold 9.47 electrons, and dxy + dx²−y² − (dxz + dyz)/2 − dz² is −0.17, with z along the axis of Vzz. These counts move charge from anions to cations, so they compare only between sites with like neighbours, and to about 0.03 electron. A positive imbalance makes Vzz more positive, but uneven p orbitals, which aren't counted, often outweigh it.", "At Mn and O, a coarser mesh of k-points may change the gradient by up to a quarter, or by 0.04 × 10²¹ V/m² where it is small.", "Where the asymmetry is near 1, Vzz's sign and axis say little.", "The remaining notes are on the crystal's structure and ground state.", "The crystal's relaxation began in space group Fd-3m with 14 atoms in the primitive cell, and didn't keep that symmetry.", "The electrons with a U may settle in several states, and this is the lowest that a search found in this cell.", "The crystal comes out as a metal with its U, which suits insulators: a U favours moments, and an order of charges or orbitals that would open a gap can be missed."]}, "run_times": {"this_property": ["r²SCAN+U single point with electric field gradients, 2 runs (14 atoms, spin-polarised): 23 s (600 k-points) and 49 s (11×11×11 k-mesh) on 16 vCPUs (AMD EPYC).", "r²SCAN+U single point (14 atoms, 600 k-points, spin-polarised): 24 s on 16 vCPUs (AMD EPYC).", "Together these used 26 vCPU-minutes."]}}